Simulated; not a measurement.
{"formula": "Ti2Nb6Pt", "space_group": "C2/m", "property": "electric field gradients and quadrupole couplings", "method": {"name": "r²SCAN", "program": "dft", "known_error": "These runs use's own PAW data, which differ from the ground state's."}, "notes": ["The gradients are for atoms at rest. Vzz is the tensor's principal value of largest size. A coupling is the size of eQVzz/h, for the isotope's tabulated quadrupole moment Q (Stone, IAEA, INDC(NDS)-0833, 2021). A site's number counts its element's sites in the structure's order.", "Spin–orbit coupling is left out, which can move the gradients at and beside Pt. In our tests it moved some heavy elements' by next to nothing, and Bi's in Bi₂Se₃ by over half.", "We haven't compared a gradient at Pt with measurement, so the known error doesn't cover it."], "structure": {"cell": {"a": 13.469, "b": 4.692, "c": 5.35, "beta": 113.19}, "sites": [["Ti", "4i", 0.1116, 0, 0.5495], ["Nb", "4i", 0.2258, 0, 0.121], ["Nb", "4i", 0.3352, 0, 0.6657], ["Nb", "4i", 0.4472, 0, 0.2263], ["Pt", "2a", 0, 0, 0]], "relaxed_in": "r²SCAN", "starting_structure": "a calculated one from the Alexandria database"}, "values": {"sites": {"Ti": {"Vzz_1e21_V_per_m2": 2.08, "asymmetry": 0.34, "isotope": "49Ti", "quadrupole_coupling_size_MHz": 12.4, "highest_NQR_line_MHz": 2.63}, "Nb1": {"Vzz_1e21_V_per_m2": 3.47, "asymmetry": 0.61, "isotope": "93Nb", "quadrupole_coupling_size_MHz": 26.8, "highest_NQR_line_MHz": 4.33}, "Nb2": {"Vzz_1e21_V_per_m2": -4.78, "asymmetry": 0.63, "isotope": "93Nb", "quadrupole_coupling_size_MHz": 37.0, "highest_NQR_line_MHz": 5.96}, "Nb3": {"Vzz_1e21_V_per_m2": 2.93, "asymmetry": 0.57, "isotope": "93Nb", "quadrupole_coupling_size_MHz": 22.7, "highest_NQR_line_MHz": 3.68}, "Pt": {"Vzz_1e21_V_per_m2": -5.4, "asymmetry": 0.77, "Vzz_axis": "along b"}}}, "ground_state": {"method": "r²SCAN", "program": "dft", "energy_above_hull_meV_per_atom": 77, "magnetic_order": "none", "kind_of_order_is_decided_in_this_method": false}, "notes_on_the_results": {"notes": ["By Löwdin's projections in the DFT code, Pt's d orbitals hold 8.78 electrons, and dxy + dx²−y² − (dxz + dyz)/2 − dz² is −0.01, with z along the axis of Vzz. These counts move charge from anions to cations, so they compare only between sites with like neighbours, and to about 0.03 electron. A positive imbalance makes Vzz more positive, but uneven p orbitals, which aren't counted, often outweigh it.", "The gradient at Pt is what is left of large parts that cancel.", "At Ti, Nb1, Nb2 and Nb3, a coarser mesh of k-points may change the gradient by up to a quarter, or by 0.04 × 10²¹ V/m² where it is small."]}, "run_times": {"this_property": ["r²SCAN single point with electric field gradients (9 atoms, 2,700 k-points): 44 s on 16 vCPUs (Intel Xeon).", "r²SCAN single point with electric field gradients on a coarser k-mesh as a check (9 atoms, 1,176 k-points): 75 s on 4 vCPUs (Intel Xeon).", "r²SCAN single point (9 atoms, 576 k-points): 15 s on 16 vCPUs (AMD EPYC).", "Together these used 21 vCPU-minutes."]}}